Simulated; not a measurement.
{"formula": "Sc5Ge2Te2", "space_group": "Cmce", "property": "electric field gradients and quadrupole couplings", "method": {"name": "r²SCAN", "program": "dft", "known_error": "In our tests on 74 crystals, none a known magnet or with a U, 83 quadrupole couplings lay typically 10% from the measured ones, but small ones can be far off, and in four salts with nearly degenerate d orbitals Fe's Mössbauer splittings were mostly 1.6 to 3 times too large."}, "notes": ["The gradients are for atoms at rest. Vzz is the tensor's principal value of largest size. A coupling is the size of eQVzz/h, for the isotope's tabulated quadrupole moment Q (Stone, IAEA, INDC(NDS)-0833, 2021). A site's number counts its element's sites in the structure's order.", "Spin–orbit coupling is left out, which can move the gradients at and beside Te. In our tests it moved some heavy elements' by next to nothing, and Bi's in Bi₂Se₃ by over half.", "The gradients are those of the magnetic state, whose order, uneven filling of the orbitals or slight distortion can give a site a gradient or an asymmetry that the structure's symmetry forbids. Where it makes a site's atoms differ, the largest is given. An NQR line leaves out the hyperfine field of that order, which would split it."], "caution": "Some of these results are doubtful; see the notes after them.", "structure": {"cell": {"a": 14.33, "b": 7.437, "c": 7.418}, "sites": [["Sc", "4a", 0, 0, 0], ["Sc", "16g", 0.123, 0.1594, 0.3377], ["Ge", "8f", 0, 0.1407, 0.6386], ["Te", "8d", 0.2052, 0, 0]], "relaxed_in": "r²SCAN", "starting_structure": "a calculated one from the Alexandria database"}, "values": {"sites": {"Sc1": {"Vzz_1e21_V_per_m2": 4.0, "asymmetry": 0.26, "Vzz_axis": "along a (towards a neighbouring Te)", "isotope": "45Sc", "quadrupole_coupling_size_MHz": 21.3, "highest_NQR_line_MHz": 4.53}, "Sc2": {"Vzz_1e21_V_per_m2": 1.17, "asymmetry": 0.9, "Vzz_axis": "at 85° to its shortest bond (to Ge)", "isotope": "45Sc", "quadrupole_coupling_size_MHz": 6.22, "highest_NQR_line_MHz": 1.22}, "Ge": {"Vzz_1e21_V_per_m2": 5.31, "asymmetry": 0.11, "isotope": "73Ge", "quadrupole_coupling_size_MHz": 25.2, "highest_NQR_line_MHz": 4.19}, "Te": {"Vzz_1e21_V_per_m2": -2.72, "asymmetry": 0.42}}}, "ground_state": {"method": "r²SCAN", "program": "dft", "energy_above_hull_meV_per_atom": 30, "magnetic_order": "ferromagnetic", "kind_of_order_is_decided_in_this_method": false}, "notes_on_the_results": {"notes": ["At Ge and Te, a coarser mesh of k-points may change the gradient by up to a quarter, or by 0.04 × 10²¹ V/m² where it is small.", "Where the asymmetry is near 1, Vzz's sign and axis say little.", "The remaining notes are on the crystal's structure and ground state.", "The magnetic order is undecided, since the lowest states are too close to rank with confidence. DFT often gives a metal weak moments that the real one lacks, so this one's may not be real."]}, "run_times": {"this_property": ["r²SCAN single point with electric field gradients, 2 runs (18 atoms, spin-polarised): 72 s (256 k-points) and 2.1 min (560 k-points) on 16 vCPUs (AMD EPYC)."]}}